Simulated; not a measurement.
{"formula": "K2NaAlP2", "space_group": "Ibam", "property": "Seebeck coefficient against doping and temperature", "of": {"carriers": "electrons"}, "method": {"name": "Boltzmann equation at a constant relaxation time, on r²SCAN's bands with spin–orbit coupling and without rVV10", "program": "The DFT code and BoltzTraP2 26.3.1", "known_error": "In our only tests with gaps over 1 eV in r²SCAN, on three oxides and TiCoSb, whose gaps reach 2.2 eV, it fell short of all 14 measured coefficients, typically by a third."}, "notes": ["BoltzTraP2 interpolated the bands from 218 k-points that symmetry leaves distinct, and misses further points near the edges by about 2 meV.", "Each mass is that of one parabolic band with as many electrons and the same conductivity or Seebeck coefficient.", "The values without an axis are for grains of all orientations side by side.", "While one sign of carrier conducts, the coefficient depends on how the relaxation time changes with energy, and not on its length. The second set of values has scattering in proportion to the density of states, which in doped crystals missed measurements by more, nearly always falling short, and sometimes had the wrong sign.", "Doping only moves the Fermi level in the static crystal's bands, which is crude at 10²¹ per cm³. Phonon drag and polarons are left out, and whether the crystal can be so doped or so heated isn't calculated.", "The remaining notes are on the crystal's structure and ground state.", "The gap in r²SCAN+rVV10 is typically 20 to 30% too narrow, by our tests."], "caution": "Some of these results are doubtful; see the notes after them.", "structure": {"cell": {"a": 6.558, "b": 14.485, "c": 6.253}, "sites": [["K", "8j", 0.2361, 0.1764, 0], ["Na", "4a", 0, 0, 0.25], ["Al", "4b", 0.5, 0, 0.25], ["P", "8j", 0.1989, 0.4079, 0]], "relaxed_in": "r²SCAN+rVV10", "starting_structure": "a calculated one from the Materials Project"}, "values": {"net_doping_per_cm3": [1e+18, 1e+19, 1e+20, 1e+21], "seebeck_coefficient_microvolt_per_K": {"300 K": [-494, -299, -125, -44], "600 K": [-590, -393, -205, -77], "900 K": [-652, -454, -262, -107]}, "seebeck_coefficient_with_scattering_by_density_of_states_microvolt_per_K": {"300 K": [-437, -245, -86, 30], "600 K": [-529, -332, -147, 4], "900 K": [-581, -383, -191, -24]}, "seebeck_coefficient_by_axis_microvolt_per_K": {"a": {"300 K": [-494, -298, -124, -35], "600 K": [-585, -388, -199, -65], "900 K": [-643, -445, -252, -96]}, "b": {"300 K": [-495, -300, -124, -33], "600 K": [-588, -391, -202, -61], "900 K": [-644, -446, -253, -89]}, "c": {"300 K": [-493, -298, -125, -55], "600 K": [-594, -397, -211, -92], "900 K": [-663, -466, -275, -122]}}, "conductivity_over_relaxation_time_1e18_per_ohm_m_s": {"300 K": [0.053, 0.53, 5.3, 43], "600 K": [0.051, 0.51, 5.0, 38], "900 K": [0.045, 0.45, 4.4, 34]}, "conductivity_over_relaxation_time_by_axis_1e18_per_ohm_m_s": {"a": {"300 K": [0.046, 0.47, 4.6, 34], "600 K": [0.044, 0.44, 4.3, 30], "900 K": [0.038, 0.38, 3.7, 25]}, "b": {"300 K": [0.045, 0.45, 4.5, 36], "600 K": [0.043, 0.43, 4.2, 30], "900 K": [0.038, 0.37, 3.6, 26]}, "c": {"300 K": [0.067, 0.67, 6.6, 60], "600 K": [0.065, 0.65, 6.4, 55], "900 K": [0.06, 0.6, 5.9, 49]}}, "fermi_level_above_the_conduction_band_bottom_eV": {"300 K": [-0.08, -0.02, 0.07, 0.3], "600 K": [-0.22, -0.1, 0.04, 0.27], "900 K": [-0.39, -0.21, -0.02, 0.24]}, "conductivity_mass_in_electron_masses": {"300 K": [0.54, 0.53, 0.54, 0.65], "600 K": [0.56, 0.56, 0.57, 0.73], "900 K": [0.62, 0.62, 0.64, 0.84]}, "seebeck_mass_in_electron_masses": {"300 K": [1.0, 1.0, 1.0, 1.5], "600 K": [1.1, 1.1, 1.1, 1.3], "900 K": [1.1, 1.1, 1.2, 1.3]}, "highest_power_factor_over_relaxation_time_1e10_W_per_m_K2_s": {"300 K": 8.2, "600 K": 25, "900 K": 42}, "doping_at_that_power_factor_per_cm3": {"300 K": 1e+21, "600 K": 4e+20, "900 K": 5e+20}, "seebeck_coefficient_at_that_power_factor_microvolt_per_K": {"300 K": -44, "600 K": -115, "900 K": -147}, "with_a_coefficient_of_at_least_100_microvolt_per_K": {"highest_power_factor_over_relaxation_time_1e10_W_per_m_K2_s": {"300 K": 8.2}, "doping_at_that_power_factor_per_cm3": {"300 K": 9e+19}, "seebeck_coefficient_at_that_power_factor_microvolt_per_K": {"300 K": -130}}, "gap_of_these_bands_eV": 2.18}, "ground_state": {"method": "r²SCAN+rVV10", "program": "dft", "energy_above_hull_meV_per_atom": 0, "magnetic_order": "none"}, "notes_on_the_results": {"notes": ["The bands have a gap of 2.18 eV, against a gap of 2.18 eV without spin–orbit coupling.", "Within 0.3 eV of their bottom, the conduction bands have minima at a point near k = (0, 0.99, 0.35) (2 valleys) and at Γ (one valley, 0.02 eV higher). Here k is in the reciprocal axes of the conventional cell. Valleys with a barrier of under 15 meV between them count as one.", "The highest power factor is sought among the dopings of 10¹⁷ to 10²¹ per cm³ that give the coefficient the carriers' own sign, and leave the Fermi level within 0.5 eV of the gap. At 300 K it is still rising at one of those limits. At 300 K its coefficient is under 100 μV/K in size, so the carriers' own conduction of heat would leave a poor thermoelectric."]}, "run_times": {"this_property": ["r²SCAN single point, 2 runs (12 atoms): 6 s (32 k-points) and 9 s (128 k-points) on 4 vCPUs (AMD EPYC).", "r²SCAN single point with band energies, 3 runs (12 atoms, 32 k-points): from 5 s (bands at 7 k-points) to 9 s (bands at 60 k-points) on 4 vCPUs (AMD EPYC), summing to 20 s.", "r²SCAN+SOC single point with band energies, 3 runs (12 atoms, 32 k-points): from 18 s (bands at 30 k-points) to 28 s (bands at 149 k-points) on 16 vCPUs, summing to 64 s.", "BoltzTraP2, band interpolation and Boltzmann transport (12 atoms, 10 bands, 218 irreducible k-points): 5 s on 4 vCPUs (AMD EPYC).", "BoltzTraP2, band interpolation and search for valleys (12 atoms, 10 bands, 218 irreducible k-points): 3 s on 4 vCPUs (AMD EPYC).", "Together these used 20 vCPU-minutes."]}}